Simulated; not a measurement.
{"formula": "Ni6InAl", "space_group": "P4/mmm", "property": "Bader charges", "method": {"name": "r²SCAN, with Bader's analysis of the density", "program": "our DFT code", "known_error": "In our tests on over 100 crystals, our DFT code's and VASP's mean charges of an element differed by 0.01 e in the median, and by about 0.3 e at most, in perchlorates, where our DFT code's match a calculation with all the electrons."}, "notes": ["Sites are numbered by element in the order of the structure's list, and are given only where an element's atoms differ by 0.05 e or more.", "A Bader charge is not an oxidation state: in a salt it's usually smaller, and in an alloy it also counts how the atoms share the space.", "Our own script averages the atoms' charges, and gives any maximum of the density on a bond between two like atoms of a non-metal or metalloid to those atoms.", "Electrons between the atoms, as in an electride, count as an atom's unless the density has a maximum there.", "The remaining notes are on the crystal's structure and ground state.", "r²SCAN can give a metal moments that are too large, or that the real one lacks, and can choose the wrong order."], "structure": {"cell": {"a": 3.621, "c": 7.203}, "sites": [["Ni", "1a", 0, 0, 0], ["Ni", "1b", 0, 0, 0.5], ["Ni", "4i", 0, 0.5, 0.2657], ["In", "1c", 0.5, 0.5, 0], ["Al", "1d", 0.5, 0.5, 0.5]], "relaxed_in": "r²SCAN", "starting_structure": "a calculated one from the Alexandria database"}, "values": {"mean_charges_e": {"Ni": -0.43, "In": 0.55, "Al": 2.02}, "charges_of_unlike_sites_e": {"Ni1": -0.22, "Ni2": -0.49, "Ni3": -0.47}, "mean_basin_volumes_Å3": {"Ni": 12.6, "In": 13.9, "Al": 5.1}}, "ground_state": {"method": "r²SCAN", "program": "our DFT code", "energy_above_hull_meV_per_atom": 41, "magnetic_order": "ferromagnetic"}, "run_times": {"this_property": ["Our DFT code, r²SCAN single point with Bader charges (8 atoms, 968 k-points, spin-polarised): 58 s on 4 vCPUs (AMD EPYC)."]}}